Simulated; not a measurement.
{"formula": "TbPO4", "space_group": "I4_1/amd", "property": "how the gap and the moments change with volume and pressure", "method": {"name": "a calculation under pressure, starting from the crystal as relaxed in vdW-DF2", "program": "VASP 6.6.1", "run_in": "vdW-DF2", "as_run": ["VASP calculated the response to pressure, in vdW-DF2."], "in_general": "The crystal is held at 2% less and more volume, or 1% if its gap is narrow, with its shape and atoms relaxed, in the ground state's own method and magnetic order. The gap is that method's own, and not a hybrid's. No slope counts where the two sides differ widely, as when another band edge or spin state takes over. Our DFT code or VASP gives each cell's forces, stress, moments and levels. Our DFT code relaxes the atoms, and our own scripts do so for VASP, whose stress they correct for its cutoff. They also choose the cells and take differences.", "caveats": ["Our PAW files hold the 4f electrons of Tb in the core, as those of a trivalent ion, so its 4f moments and levels are left out unless a method treats that shell by name."]}, "values": {"gap's_slope_with_the_logarithm_of_the_volume_in_eV": -7.91, "gap's_slope_with_pressure_in_meV_per_GPa": 60.8, "least_direct_gap's_slope_with_the_logarithm_of_the_volume_in_eV": -7.91, "growth_of_the_moments_for_1%_more_volume_in_%": null, "bulk_modulus_under_hydrostatic_pressure_in_GPa": 130}, "structure": {"origin_choice": 2, "cell": {"a": 7.049, "c": 6.2}, "sites": [["Tb", "4a", 0, 0.75, 0.125], ["P", "4b", 0, 0.25, 0.375], ["O", "16h", 0, 0.0764, 0.2171]], "relaxed_in": "vdW-DF2", "starting_structure": "a measured one from the Crystallography Open Database"}, "notes_on_the_results": {"notes": ["VASP calculated the response to pressure, in vdW-DF2.", "Under pressure: with 2% less and more volume (steps of 0.02 in ln V), and the shape and atoms relaxed, the pressure changes by +2.76 and −2.45 GPa, which is a bulk modulus of 130 GPa. Each 1% of volume changes a by 0.42% and c by 0.17%.", "The vdW-DF2 gap changes by +160 meV when squeezed and by −157 meV when stretched, so dE/d ln V is −7.91 eV and dE/dP is 60.8 meV per GPa.", "The gap stays direct, so the least direct gap has the same slope."]}, "run_times": {"this_calculation": ["The learned potential PET-OMat, finite-difference Hessian to precondition DFT's relaxation, 5 runs (12 atoms): 11 to 17 s each on 4 vCPUs (Intel Xeon), summing to 63 s.", "VASP, vdW-DF2 relaxation in a fixed cell, 5 runs (12 atoms, 256 k-points): from 78 s (2 steps) to 3.0 min (3 steps) on 16 vCPUs, summing to 9.2 min.", "VASP, vdW-DF2 single point with band energies, 3 runs (12 atoms, 4×4×4 k-mesh, bands at 38 k-points): 53 to 59 s each on 16 vCPUs, summing to 2.8 min.", "Together these used 3.3 vCPU-hours."]}}